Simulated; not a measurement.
{"formula": "HfNi9Al2", "space_group": "P4/mmm", "property": "magnetic moments under pressure", "method": {"name": "r²SCAN, from cells of slightly less and more volume with the shape and atoms relaxed, at 0 K", "program": "dft", "known_error": "In our tests of r²SCAN on three strongly magnetic metals, the net moment's fall with pressure was within 12% of the measured one in two of them, but three times too small in YFe₂, and in 29 crystals whose d ln m/d ln V was 1 or more, another meta-GGA found no magnetic order in half, and typically differed by a factor of two in the rest."}, "notes": ["The values leave out spin–orbit coupling.", "The remaining notes are on the crystal's structure and ground state.", "r²SCAN can give a metal moments that are too large, or that the real one lacks, and can choose the wrong order."], "caution": "The crystal's structure or ground state is in some doubt; see the notes after the results.", "values": {"log_moment_slope_with_log_volume": 1.2, "hydrostatic_bulk_modulus_GPa": 201}, "structure": {"cell": {"a": 3.604, "c": 10.624}, "sites": [["Hf", "1a", 0, 0, 0], ["Ni", "1c", 0.5, 0.5, 0], ["Ni", "2e", 0, 0.5, 0.5], ["Ni", "2h", 0.5, 0.5, 0.339], ["Ni", "4i", 0, 0.5, 0.1783], ["Al", "2g", 0, 0, 0.3395]], "relaxed_in": "r²SCAN", "starting_structure": "a calculated one from the Alexandria database"}, "ground_state": {"method": "r²SCAN", "program": "dft", "energy_above_hull_meV_per_atom": 8, "magnetic_order": "ferromagnetic", "kind_of_order_is_decided_in_this_method": false}, "notes_on_the_results": {"notes": ["With 2% less and more volume (steps of 0.02 in ln V), and the shape and atoms relaxed, in the same magnetic order, the pressure changes by +4.19 and −3.83 GPa, which is a bulk modulus of 201 GPa. Each 1% of volume changes a by 0.33% and c by 0.34%.", "The integral of the spin density's size, which is 0.22 μB per atom, changes by −2.37% when squeezed and by +2.43% when stretched, so d ln m/d ln V is 1.20. The net moment changes by −0.021 and +0.021 μB per formula unit.", "The remaining notes are on the crystal's structure and ground state.", "The magnetic order is undecided, since the lowest states are too close to rank with confidence."]}, "run_times": {"this_property": ["r²SCAN relaxation in a fixed cell, 7 runs (12 atoms, 600 k-points, spin-polarised): from 7 s (1 step) to 56 s (3 steps) on 16 vCPUs, summing to 3.7 min."]}}